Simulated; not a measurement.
{"series": "Core levels after adsorption of HfCl4 on α-cristobalite SiO₂(101)", "what_changes": "how the surface is ended", "about": "These values are gathered from the members' own records, and the series may have further members that aren't given here. A pair of members is compared in the methods that have both. The methods disagree on it if two put it in opposite orders, each by more than any stated margin, and it's otherwise too close to tell if one is within that margin. Signs are counted likewise. A percentage is null where the mean size is within the margin. Agreement between methods doesn't show that they're right.", "quantities": [{"quantity": "Hf 4f7/2 binding energy from the clean face's vacuum level, in eV", "methods_and_checks": ["Plane-wave PAW DFT in VASP 6.6.1, as the difference of total energies with and without a core hole, corrected on a surface for the hole's periodic images. Each functional takes the same structure, which r²SCAN+rVV10 in our DFT code relaxed, mostly from a learned potential's proposal. Each element's binding energies are tied to one measured line, so the functionals' agreement on their size shows little, and it's their changes between members that test them. The runs have a frozen core, and on our test molecules r²SCAN's 2p shifts of Al, Si, P and S were on average 6 to 7% larger than all-electron PySCF's, by up to 0.6 eV, and some metals' were off by as large a share or more. A small shift whose initial- and final-state parts nearly cancel can be off by a larger one. A member with unlike atoms of an element gives the sort that its note names. Unless the quantity names an element, that atom can be of another element from one member to the next, as the one that binds comes first. Outside metals each face has its own zero, its vacuum level, so a change of binding energy between faces includes that of their potentials, and spectra wouldn't show it as it stands. Members can differ in their site and coverage, and their own records have the known errors."], "members": [{"member": "α-cristobalite SiO₂(101) with 4.9 F per nm²", "note": "4f7/2 of Hf in HfCl4, bonded to 4 Cl, and to F of the surface; its sort is unchecked against measurements", "r²SCAN": 23.68, "HSE06": 23.68, "PBEsol": 23.24}, {"member": "α-cristobalite SiO₂(101) with 4.9 NH₂ per nm²", "note": "4f7/2 of Hf in HfCl4, bonded to 4 Cl, and to N and O of the surface; its sort is unchecked against measurements", "r²SCAN": 21.86, "HSE06": 21.86, "PBEsol": 21.41}, {"member": "α-cristobalite SiO₂(101) with 4.9 OCH₃ per nm²", "note": "4f7/2 of Hf in HfCl4, bonded to 4 Cl, and to 2 O of the surface; its sort is unchecked against measurements", "r²SCAN": 22.03, "HSE06": 22.03, "PBEsol": 21.59}, {"member": "α-cristobalite SiO₂(101) with 4.9 single silanols per nm²", "note": "4f7/2 of Hf in HfCl4, bonded to 4 Cl, and to 2 O of the surface; its sort is unchecked against measurements", "r²SCAN": 23.47, "HSE06": 23.49, "PBEsol": 23.01}, {"member": "α-cristobalite SiO₂(101) with 2.4 OSiMe₃ and 2.4 OH per nm²", "note": "4f7/2 of Hf in HfCl4, bonded to 4 Cl, and to O of the surface; its sort is unchecked against measurements", "r²SCAN": 22.75, "HSE06": 22.76, "PBEsol": 22.28}], "agreement": {"margin": 0.1, "all methods": {"on_each_member's_sign": {"agree": 5, "disagree": 0}, "on_each_pair's_order": {"agree": 10, "disagree": 0}}, "HSE06 against r²SCAN": {"on_each_member's_sign": {"agree": 5, "disagree": 0}, "on_each_pair's_order": {"agree": 10, "disagree": 0}, "mean_difference": 0.006, "mean_absolute_difference_as_percent_of_the_mean_size": 0.0, "mean_absolute_difference_in_changes_between_members_as_percent_of_their_mean_size": 1.0}, "PBEsol against r²SCAN": {"on_each_member's_sign": {"agree": 5, "disagree": 0}, "on_each_pair's_order": {"agree": 10, "disagree": 0}, "mean_difference": -0.452, "mean_absolute_difference_as_percent_of_the_mean_size": 2.0, "mean_absolute_difference_in_changes_between_members_as_percent_of_their_mean_size": 1.6}}}, {"quantity": "shift from free HfCl4's Hf bonded to 4 Cl, in eV", "methods_and_checks": ["Plane-wave PAW DFT in VASP 6.6.1, as the difference of total energies with and without a core hole, corrected on a surface for the hole's periodic images. Each functional takes the same structure, which r²SCAN+rVV10 in our DFT code relaxed, mostly from a learned potential's proposal. Each element's binding energies are tied to one measured line, so the functionals' agreement on their size shows little, and it's their changes between members that test them. The runs have a frozen core, and on our test molecules r²SCAN's 2p shifts of Al, Si, P and S were on average 6 to 7% larger than all-electron PySCF's, by up to 0.6 eV, and some metals' were off by as large a share or more. A small shift whose initial- and final-state parts nearly cancel can be off by a larger one. A member with unlike atoms of an element gives the sort that its note names. Unless the quantity names an element, that atom can be of another element from one member to the next, as the one that binds comes first. Outside metals each face has its own zero, its vacuum level, so a change of binding energy between faces includes that of their potentials, and spectra wouldn't show it as it stands. Members can differ in their site and coverage, and their own records have the known errors."], "members": [{"member": "α-cristobalite SiO₂(101) with 4.9 F per nm²", "note": "4f7/2 of Hf in HfCl4, bonded to 4 Cl, and to F of the surface; counted from free HfCl4's Hf bonded to 4 Cl; its sort is unchecked against measurements", "r²SCAN": -0.59, "HSE06": -0.58, "PBEsol": -0.64}, {"member": "α-cristobalite SiO₂(101) with 4.9 NH₂ per nm²", "note": "4f7/2 of Hf in HfCl4, bonded to 4 Cl, and to N and O of the surface; counted from free HfCl4's Hf bonded to 4 Cl; its sort is unchecked against measurements", "r²SCAN": -2.41, "HSE06": -2.41, "PBEsol": -2.48}, {"member": "α-cristobalite SiO₂(101) with 4.9 OCH₃ per nm²", "note": "4f7/2 of Hf in HfCl4, bonded to 4 Cl, and to 2 O of the surface; counted from free HfCl4's Hf bonded to 4 Cl; its sort is unchecked against measurements", "r²SCAN": -2.24, "HSE06": -2.24, "PBEsol": -2.3}, {"member": "α-cristobalite SiO₂(101) with 4.9 single silanols per nm²", "note": "4f7/2 of Hf in HfCl4, bonded to 4 Cl, and to 2 O of the surface; counted from free HfCl4's Hf bonded to 4 Cl; its sort is unchecked against measurements", "r²SCAN": -0.8, "HSE06": -0.78, "PBEsol": -0.88}, {"member": "α-cristobalite SiO₂(101) with 2.4 OSiMe₃ and 2.4 OH per nm²", "note": "4f7/2 of Hf in HfCl4, bonded to 4 Cl, and to O of the surface; counted from free HfCl4's Hf bonded to 4 Cl; its sort is unchecked against measurements", "r²SCAN": -1.52, "HSE06": -1.51, "PBEsol": -1.61}], "agreement": {"margin": 0.1, "all methods": {"on_each_member's_sign": {"agree": 5, "disagree": 0}, "on_each_pair's_order": {"agree": 10, "disagree": 0}}, "HSE06 against r²SCAN": {"on_each_member's_sign": {"agree": 5, "disagree": 0}, "on_each_pair's_order": {"agree": 10, "disagree": 0}, "mean_difference": 0.008, "mean_absolute_difference_as_percent_of_the_mean_size": 0.5, "mean_absolute_difference_in_changes_between_members_as_percent_of_their_mean_size": 1.0}, "PBEsol against r²SCAN": {"on_each_member's_sign": {"agree": 5, "disagree": 0}, "on_each_pair's_order": {"agree": 10, "disagree": 0}, "mean_difference": -0.07, "mean_absolute_difference_as_percent_of_the_mean_size": 4.6, "mean_absolute_difference_in_changes_between_members_as_percent_of_their_mean_size": 2.0}}}, {"quantity": "Cl 2p3/2 binding energy from the clean face's vacuum level, in eV", "methods_and_checks": ["Plane-wave PAW DFT in VASP 6.6.1, as the difference of total energies with and without a core hole, corrected on a surface for the hole's periodic images. Each functional takes the same structure, which r²SCAN+rVV10 in our DFT code relaxed, mostly from a learned potential's proposal. Each element's binding energies are tied to one measured line, so the functionals' agreement on their size shows little, and it's their changes between members that test them. The runs have a frozen core, and on our test molecules r²SCAN's 2p shifts of Al, Si, P and S were on average 6 to 7% larger than all-electron PySCF's, by up to 0.6 eV, and some metals' were off by as large a share or more. A small shift whose initial- and final-state parts nearly cancel can be off by a larger one. A member with unlike atoms of an element gives the sort that its note names. Unless the quantity names an element, that atom can be of another element from one member to the next, as the one that binds comes first. Outside metals each face has its own zero, its vacuum level, so a change of binding energy between faces includes that of their potentials, and spectra wouldn't show it as it stands. Members can differ in their site and coverage, and their own records have the known errors."], "members": [{"member": "α-cristobalite SiO₂(101) with 4.9 F per nm²", "note": "2p3/2 of Cl in HfCl4, bonded to Hf; its sort is unchecked against measurements", "r²SCAN": 205.32, "HSE06": 205.34, "PBEsol": 205.31}, {"member": "α-cristobalite SiO₂(101) with 4.9 NH₂ per nm²", "note": "2p3/2 of Cl in HfCl4, bonded to Hf; its sort is unchecked against measurements", "r²SCAN": 203.07, "HSE06": 203.05, "PBEsol": 203.07}, {"member": "α-cristobalite SiO₂(101) with 4.9 OCH₃ per nm²", "note": "2p3/2 of Cl in HfCl4, bonded to Hf; its sort is unchecked against measurements", "r²SCAN": 203.03, "HSE06": 203.01, "PBEsol": 203.05}, {"member": "α-cristobalite SiO₂(101) with 4.9 single silanols per nm²", "note": "2p3/2 of Cl in HfCl4, bonded to Hf; the mean of 2 at 204.42 and 2 at 204.84 in r²SCAN; its sort is unchecked against measurements", "r²SCAN": 204.63, "HSE06": 204.63, "PBEsol": 204.63}, {"member": "α-cristobalite SiO₂(101) with 2.4 OSiMe₃ and 2.4 OH per nm²", "note": "2p3/2 of Cl in HfCl4, bonded to Hf; its sort is unchecked against measurements", "r²SCAN": 204.11, "HSE06": 204.11, "PBEsol": 204.09}], "agreement": {"margin": 0.1, "all methods": {"on_each_member's_sign": {"agree": 5, "disagree": 0}, "on_each_pair's_order": {"agree": 9, "disagree": 0, "too_close_to_tell": 1}}, "HSE06 against r²SCAN": {"on_each_member's_sign": {"agree": 5, "disagree": 0}, "on_each_pair's_order": {"agree": 9, "disagree": 0, "too_close_to_tell": 1}, "mean_difference": -0.004, "mean_absolute_difference_as_percent_of_the_mean_size": 0.0, "mean_absolute_difference_in_changes_between_members_as_percent_of_their_mean_size": 1.6}, "PBEsol against r²SCAN": {"on_each_member's_sign": {"agree": 5, "disagree": 0}, "on_each_pair's_order": {"agree": 9, "disagree": 0, "too_close_to_tell": 1}, "mean_difference": -0.002, "mean_absolute_difference_as_percent_of_the_mean_size": 0.0, "mean_absolute_difference_in_changes_between_members_as_percent_of_their_mean_size": 1.5}}}, {"quantity": "shift from free HfCl4's Cl bonded to Hf, in eV", "methods_and_checks": ["Plane-wave PAW DFT in VASP 6.6.1, as the difference of total energies with and without a core hole, corrected on a surface for the hole's periodic images. Each functional takes the same structure, which r²SCAN+rVV10 in our DFT code relaxed, mostly from a learned potential's proposal. Each element's binding energies are tied to one measured line, so the functionals' agreement on their size shows little, and it's their changes between members that test them. The runs have a frozen core, and on our test molecules r²SCAN's 2p shifts of Al, Si, P and S were on average 6 to 7% larger than all-electron PySCF's, by up to 0.6 eV, and some metals' were off by as large a share or more. A small shift whose initial- and final-state parts nearly cancel can be off by a larger one. A member with unlike atoms of an element gives the sort that its note names. Unless the quantity names an element, that atom can be of another element from one member to the next, as the one that binds comes first. Outside metals each face has its own zero, its vacuum level, so a change of binding energy between faces includes that of their potentials, and spectra wouldn't show it as it stands. Members can differ in their site and coverage, and their own records have the known errors."], "members": [{"member": "α-cristobalite SiO₂(101) with 4.9 F per nm²", "note": "2p3/2 of Cl in HfCl4, bonded to Hf; counted from free HfCl4's Cl bonded to Hf; its sort is unchecked against measurements", "r²SCAN": -0.81, "HSE06": -0.81, "PBEsol": -0.82}, {"member": "α-cristobalite SiO₂(101) with 4.9 NH₂ per nm²", "note": "2p3/2 of Cl in HfCl4, bonded to Hf; counted from free HfCl4's Cl bonded to Hf; its sort is unchecked against measurements", "r²SCAN": -3.06, "HSE06": -3.1, "PBEsol": -3.07}, {"member": "α-cristobalite SiO₂(101) with 4.9 OCH₃ per nm²", "note": "2p3/2 of Cl in HfCl4, bonded to Hf; counted from free HfCl4's Cl bonded to Hf; its sort is unchecked against measurements", "r²SCAN": -3.1, "HSE06": -3.14, "PBEsol": -3.09}, {"member": "α-cristobalite SiO₂(101) with 4.9 single silanols per nm²", "note": "2p3/2 of Cl in HfCl4, bonded to Hf; the mean of 2 at -1.71 and 2 at -1.29 in r²SCAN; counted from free HfCl4's Cl bonded to Hf; its sort is unchecked against measurements", "r²SCAN": -1.5, "HSE06": -1.52, "PBEsol": -1.51}, {"member": "α-cristobalite SiO₂(101) with 2.4 OSiMe₃ and 2.4 OH per nm²", "note": "2p3/2 of Cl in HfCl4, bonded to Hf; counted from free HfCl4's Cl bonded to Hf; its sort is unchecked against measurements", "r²SCAN": -2.02, "HSE06": -2.04, "PBEsol": -2.05}], "agreement": {"margin": 0.1, "all methods": {"on_each_member's_sign": {"agree": 5, "disagree": 0}, "on_each_pair's_order": {"agree": 9, "disagree": 0, "too_close_to_tell": 1}}, "HSE06 against r²SCAN": {"on_each_member's_sign": {"agree": 5, "disagree": 0}, "on_each_pair's_order": {"agree": 9, "disagree": 0, "too_close_to_tell": 1}, "mean_difference": -0.024, "mean_absolute_difference_as_percent_of_the_mean_size": 1.1, "mean_absolute_difference_in_changes_between_members_as_percent_of_their_mean_size": 1.6}, "PBEsol against r²SCAN": {"on_each_member's_sign": {"agree": 5, "disagree": 0}, "on_each_pair's_order": {"agree": 9, "disagree": 0, "too_close_to_tell": 1}, "mean_difference": -0.01, "mean_absolute_difference_as_percent_of_the_mean_size": 0.7, "mean_absolute_difference_in_changes_between_members_as_percent_of_their_mean_size": 1.3}}}, {"quantity": "shift from the substrate's own line, of a surface atom that the species has changed, in eV", "methods_and_checks": ["Plane-wave PAW DFT in VASP 6.6.1, as the difference of total energies with and without a core hole, corrected on a surface for the hole's periodic images. Each functional takes the same structure, which r²SCAN+rVV10 in our DFT code relaxed, mostly from a learned potential's proposal. Each element's binding energies are tied to one measured line, so the functionals' agreement on their size shows little, and it's their changes between members that test them. The runs have a frozen core, and on our test molecules r²SCAN's 2p shifts of Al, Si, P and S were on average 6 to 7% larger than all-electron PySCF's, by up to 0.6 eV, and some metals' were off by as large a share or more. A small shift whose initial- and final-state parts nearly cancel can be off by a larger one. A member with unlike atoms of an element gives the sort that its note names. Unless the quantity names an element, that atom can be of another element from one member to the next, as the one that binds comes first. Outside metals each face has its own zero, its vacuum level, so a change of binding energy between faces includes that of their potentials, and spectra wouldn't show it as it stands. Members can differ in their site and coverage, and their own records have the known errors."], "members": [{"member": "α-cristobalite SiO₂(101) with 4.9 NH₂ per nm²", "note": "1s of surface O bonded to 2 Si, and to Hf of the species; its sort is unchecked against measurements", "r²SCAN": 0.75, "HSE06": 0.77, "PBEsol": 0.7}, {"member": "α-cristobalite SiO₂(101) with 4.9 OCH₃ per nm²", "note": "1s of surface O bonded to C and Si, and to Hf of the species; its sort is unchecked against measurements", "r²SCAN": 1.23, "HSE06": 1.27, "PBEsol": 1.24}, {"member": "α-cristobalite SiO₂(101) with 4.9 single silanols per nm²", "note": "1s of surface O bonded to H and Si, and to Hf of the species; its sort is unchecked against measurements", "r²SCAN": 2.0, "HSE06": 2.02, "PBEsol": 1.91}, {"member": "α-cristobalite SiO₂(101) with 2.4 OSiMe₃ and 2.4 OH per nm²", "note": "1s of surface O bonded to H and Si, and to Hf of the species; its sort is unchecked against measurements", "r²SCAN": 1.64, "HSE06": 1.67, "PBEsol": 1.52}], "agreement": {"margin": 0.1, "all methods": {"on_each_member's_sign": {"agree": 4, "disagree": 0}, "on_each_pair's_order": {"agree": 6, "disagree": 0}}, "HSE06 against r²SCAN": {"on_each_member's_sign": {"agree": 4, "disagree": 0}, "on_each_pair's_order": {"agree": 6, "disagree": 0}, "mean_difference": 0.0275, "mean_absolute_difference_as_percent_of_the_mean_size": 2.0, "mean_absolute_difference_in_changes_between_members_as_percent_of_their_mean_size": 1.7}, "PBEsol against r²SCAN": {"on_each_member's_sign": {"agree": 4, "disagree": 0}, "on_each_pair's_order": {"agree": 6, "disagree": 0}, "mean_difference": -0.0625, "mean_absolute_difference_as_percent_of_the_mean_size": 4.8, "mean_absolute_difference_in_changes_between_members_as_percent_of_their_mean_size": 10.3}}}]}